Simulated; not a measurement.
{"formula": "BaCu2Se2", "space_group": "Pnma", "property": "relaxed structure and formation energy", "method": {"name": "r²SCAN", "program": "dft", "known_error": "On compounds other than oxides and halides in our tests, it missed measured formation enthalpies by 0.06 eV per atom and volumes by 1.6% on average. Its competing phases and elements may have used one too. Put on one zero, their energies agreed within 0.13 meV per atom in nine of ten, but about one magnetic run in fifty ended in another state."}, "notes": ["A learned potential took the relaxation's first steps, and DFT finished it. No distortion of lower symmetry was looked for, except any that an order of spins or orbitals brings, so the crystal may be unstable against one.", "The hull is built from a list of measured and predicted phases of these elements, in the same method. Most of those were relaxed by a learned potential and then loosely by DFT, which in a few left the potential's cell as it was.", "In our tests the cohesive energies of 22 transition metals missed by 0.4 eV per atom on average, and a compound carries its elements' errors in proportion.", "A label such as Cu1 counts that element's sites, in the structure's order.", "The formation energy is relative to bcc Ba, fcc Cu and trigonal Se.", "r²SCAN puts Cu's and Ag's filled d levels too high, so such a compound's gap is typically 0.6 to 1.1 eV too narrow, and can close."], "values": {"formation_energy_eV_per_atom": -1.05, "energy_above_hull_meV_per_atom": 1, "cohesive_energy_eV_per_atom": 4.03, "band_gap_eV": 0.99, "gap_is_direct": true, "least_direct_gap_eV": 0.99, "density_g_per_cm3": 6.47, "volume_Å3_per_atom": 21.67, "magnetic_order": "none", "dimensions_of_bonding": 3, "is_polar": false, "nearest_neighbours_Å": {"Cu–Se": 2.45, "Ba–Se": 3.2}, "neighbours": {"Ba": "7 Se at 3.20 to 3.41 Å and 1 Cu at 3.40 Å [1 more Se at 4.11 Å]", "Cu1": "4 Se (2 at 2.45, 1 at 2.48 and 1 at 2.62 Å) [CuSe₄, with angles of 97, 111, 115 and 118°]", "Cu2": "4 Se (1 at 2.48, 1 at 2.52 and 2 at 2.56 Å) and 2 Cu at 2.74 Å [CuSe₄ tetrahedron, angles 103 to 114°]", "Se1": "4 Cu (2 at 2.45, 1 at 2.52 and 1 at 2.62 Å) and 3 Ba (1 at 3.20 and 2 at 3.24 Å)", "Se2": "4 Cu (2 at 2.48 and 2 at 2.56 Å) and 4 Ba (2 at 3.40 and 2 at 3.41 Å)"}, "lowest_mixture_of_other_formulas": [{"formula": "Cu3Se2", "space_group": "P-42_1m", "share_of_atoms": 0.5, "formation_energy_eV_per_atom": -0.191, "structure_is_from": "the Materials Project"}, {"formula": "BaSe", "space_group": "Fm-3m", "share_of_atoms": 0.4, "formation_energy_eV_per_atom": -2.389, "structure_is_from": "the Materials Project"}, {"formula": "Cu", "share_of_atoms": 0.1}], "energy_above_that_mixture_meV_per_atom": 1}, "measured": ["Measured at an unlisted temperature: a = 9.595 Å, b = 4.208 Å and c = 10.773 Å (Huster and Bronger, Zeitschrift für anorganische und allgemeine Chemie 625, 2033, 1999; COD 1521194). The relaxed volume is 0.3% smaller. In the measured cell, the relaxed fractional coordinates put every atom within 0.03 Å of its measured place.", "The measured optical gap is about 1.8 eV, at room temperature, by optical transmission and diffuse reflectance, on a polycrystal, taken here to be of the form with space group Pnma (McGuire et al., Journal of Solid State Chemistry, 2011).", "Measured: band gap 1.63 eV (diffuse reflectance).", "Measured: band gap 1.8 eV (powder, 295 K, diffuse reflectance).", "Measured: volume 21.78 Å³/atom (diffraction)."], "structure": {"cell": {"a": 9.576, "b": 4.198, "c": 10.783}, "sites": [["Ba", "4c", 0.2414, 0.25, 0.1772], ["Cu", "4c", 0.0555, 0.25, 0.8885], ["Cu", "4c", 0.0783, 0.25, 0.4572], ["Se", "4c", 0.341, 0.25, 0.4608], ["Se", "4c", 0.4788, 0.25, 0.8309]], "relaxed_in": "r²SCAN", "before_relaxation": {"source": "a measured one from the Crystallography Open Database", "space_group": "Pnma", "cell": {"a": 9.595, "b": 4.208, "c": 10.773}, "sites": [["Ba", "4c", 0.2409, 0.25, 0.1771], ["Cu", "4c", 0.0558, 0.25, 0.8899], ["Cu", "4c", 0.0799, 0.25, 0.4552], ["Se", "4c", 0.3398, 0.25, 0.4612], ["Se", "4c", 0.4804, 0.25, 0.8304]]}}, "notes_on_the_results": {"notes": ["Through its 7 Se, Ba shares faces with 2 Ba and 1 Cu, edges with 2 Ba and 8 Cu, and corners with 8 Ba and 9 Cu. Through its 4 Se, Cu1 shares edges with 5 Ba and 2 Cu, and corners with 3 Ba and 8 Cu (Cu–Se–Cu 114 to 143°). Through its 4 Se, Cu2 shares a face with 1 Ba, edges with 3 Ba and 2 Cu, and corners with 6 Ba and 8 Cu (Cu–Se–Cu 110 to 143°).", "An estimate puts this formula's other structure higher. It rests on a stored DFT result in the DFT code's r²SCAN+D3, shifted by a fit to the scale of the DFT code's r²SCAN. Only the shift depends on a structure that a learned potential relaxed. The nearest is in space group I4/mmm, and is estimated to lie about 30 meV per atom higher.", "The relaxed crystal is itself among the listed phases, one from the Materials Project, and the Materials Project or the COD lists a sample in its space group.", "No moments survive from a start with parallel spins.", "The band gap is direct, at Γ."]}, "run_times": {"relaxation_and_ground_state": ["r²SCAN single point, 3 runs (20 atoms): from 35 s (24 k-points, spin-polarised) to 76 s (96 k-points) on 4 vCPUs, summing to 2.6 min.", "r²SCAN relaxation, 2 runs (20 atoms): 9 s (40 k-points, 2 steps) and 11 s (24 k-points, 5 steps) on 16 vCPUs (AMD EPYC).", "r²SCAN single point with band energies (20 atoms, 60 k-points, bands at 84 k-points): 26 s on 16 vCPUs (AMD EPYC).", "r²SCAN single point with band energies (20 atoms, 60 k-points, bands at 4 k-points): 42 s on 4 vCPUs (Intel Xeon).", "Together these used 26 vCPU-minutes."]}}